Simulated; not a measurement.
{"formula": "LaTaO4", "space_group": "Pbca", "property": "Seebeck coefficient against doping and temperature", "of": {"carriers": "electrons"}, "method": {"name": "Boltzmann equation at a constant relaxation time, on HSE06's bands with spin–orbit coupling, as our own script fitted them to its levels and r²SCAN's", "program": "The DFT code and BoltzTraP2 26.3.1", "known_error": "In our only tests with gaps over 1 eV in r²SCAN, on three oxides and TiCoSb, whose gaps reach 2.2 eV, it fell short of all 14 measured coefficients, typically by a third. Our checks add no k-points between the lines that a note describes, so a value can occasionally be off by several times what they show, above all where many bands cross near an edge, as in a supercell."}, "notes": ["Each mass is that of one parabolic band with as many electrons and the same conductivity or Seebeck coefficient.", "While one sign of carrier conducts, the coefficient depends on how the relaxation time changes with energy, and not on its length. The second set of values has scattering in proportion to the density of states, which in doped crystals missed measurements by more, nearly always falling short, and sometimes had the wrong sign.", "The highest power factor is sought among the dopings of 10¹⁷ to 10²¹ per cm³ that give the coefficient the carriers' own sign, and leave the Fermi level within 0.5 eV of the gap.", "Doping only moves the Fermi level in the static crystal's bands, which is crude at 10²¹ per cm³. Phonon drag and polarons are left out, and whether the crystal can be so doped or so heated isn't calculated.", "The remaining notes are on the crystal's structure and ground state.", "A real form can lie above another if it is made at high pressure or temperature. DFT can also misrank two forms, as r²SCAN puts rutile above anatase, and hcp Co above bcc.", "In a wide-gap oxide of Ti, V, Nb, Ta, Mo or W, the gap in r²SCAN is typically 0 to 15% below the measured edge of absorption, by our tests."], "caution": "Some of these results are doubtful; see the notes after them.", "values": {"net_doping_per_cm3": [1e+18, 1e+19, 1e+20, 1e+21], "seebeck_coefficient_microvolt_per_K": {"300 K": [-545, -346, -150, -21], "600 K": [-604, -406, -208, -42], "900 K": [-639, -440, -242, -62]}, "seebeck_coefficient_with_scattering_by_density_of_states_microvolt_per_K": {"300 K": [-539, -341, -146, -17], "600 K": [-599, -401, -203, -35], "900 K": [-632, -434, -236, -52]}, "seebeck_coefficient_by_axis_microvolt_per_K": {"a": {"300 K": [-548, -349, -151, -20], "600 K": [-606, -407, -209, -41], "900 K": [-639, -441, -243, -61]}, "b": {"300 K": [-542, -344, -149, -21], "600 K": [-603, -405, -207, -43], "900 K": [-639, -440, -242, -63]}, "c": {"300 K": [null, null, null, null], "600 K": [null, null, null, null], "900 K": [null, null, null, null]}}, "conductivity_over_relaxation_time_1e18_per_ohm_m_s": {"300 K": [0.048, 0.48, 4.8, 43], "600 K": [0.047, 0.47, 4.7, 43], "900 K": [0.046, 0.46, 4.6, 42]}, "conductivity_over_relaxation_time_by_axis_1e18_per_ohm_m_s": {"a": {"300 K": [0.057, 0.57, 5.8, 52], "600 K": [0.057, 0.57, 5.7, 51], "900 K": [0.056, 0.56, 5.5, 50]}, "b": {"300 K": [0.088, 0.88, 8.7, 77], "600 K": [0.085, 0.85, 8.5, 77], "900 K": [0.083, 0.83, 8.3, 75]}, "c": {"300 K": [null, null, null, null], "600 K": [null, null, null, null], "900 K": [null, null, null, null]}}, "fermi_level_above_the_conduction_band_bottom_eV": {"300 K": [-0.1, -0.04, 0.03, 0.33], "600 K": [-0.25, -0.13, 0.0, 0.33], "900 K": [-0.42, -0.24, -0.04, 0.32]}, "conductivity_mass_in_electron_masses": {"300 K": [0.59, 0.59, 0.59, 0.65], "600 K": [0.59, 0.59, 0.6, 0.66], "900 K": [0.61, 0.61, 0.61, 0.67]}, "seebeck_mass_in_electron_masses": {"300 K": [1.5, 1.5, 1.3, 0.7], "600 K": [1.2, 1.2, 1.1, 0.71], "900 K": [1.0, 1.0, 0.99, 0.7]}, "highest_power_factor_over_relaxation_time_1e10_W_per_m_K2_s": {"300 K": 11, "600 K": 21, "900 K": 31}, "doping_at_that_power_factor_per_cm3": {"300 K": 8e+19, "600 K": 2e+20, "900 K": 2e+20}, "seebeck_coefficient_at_that_power_factor_microvolt_per_K": {"300 K": -169, "600 K": -169, "900 K": -171}, "gap_of_these_bands_eV": 4.18}, "structure": {"cell": {"a": 7.523, "b": 7.962, "c": 11.1}, "sites": [["La", "8c", 0.247, 0.1275, 0.0262], ["Ta", "8c", 0.0003, 0.6156, 0.7503], ["O", "8c", 0.0021, 0.1265, 0.2472], ["O", "8c", 0.07, 0.122, 0.5801], ["O", "8c", 0.0685, 0.6266, 0.5793], ["O", "8c", 0.2499, 0.126, 0.8067]], "relaxed_in": "r²SCAN", "starting_structure": "a calculated one from the Materials Project"}, "ground_state": {"method": "r²SCAN", "program": "dft", "energy_above_hull_meV_per_atom": 19, "magnetic_order": "none"}, "notes_on_the_results": {"notes": ["The bands are r²SCAN's, corrected by a fit to HSE06's own levels at 47 k-points. Near the edges the fit misses a point that is left out of it by about 10 meV, on average.", "The bands have a gap of 4.18 eV, against a gap of 3.22 eV in r²SCAN with spin–orbit coupling. HSE06 places f bands only roughly, so these results would be unreliable if the narrow f bands of La lay near a band edge, which this calculation doesn't tell.", "Within 0.3 eV of their bottom, the conduction bands have minima at Γ (one valley) and at the zone-boundary point k = (0, 0, 0.5) (one valley, 0.01 eV higher). Here k is in the reciprocal axes of the conventional cell. Valleys with a barrier of under 15 meV between them count as one. Where two bands cross, the interpolation can make the crossing look like a valley.", "The sums count the calculated bands' states within 1.2 eV of the band edges, with BoltzTraP2's limit on the Fermi function's argument (fd._FD_XMAX) set to 60. For the second set, our script finds the mean squared velocity at each energy in bins of 0.005 meV, on up to eight randomly shifted k-meshes.", "BoltzTraP2 interpolated the bands from 232 k-points that symmetry leaves distinct, and misses further points near the edges by about 2 meV. The crystal's lattice planes lie up to 11.1 Å apart, so each k-point near a band edge was put on a line of 12 across the zone, at right angles to those planes. As a check, the sums were repeated with lines of half as many, and with a Fourier series that is smoother from one line to the next, each time with other random shifts. That changes the given tables of Seebeck coefficients and conductivities by 3% or less, with a coefficient's size taken as at least 86 μV/K and at most 500. The values along an axis are null wherever it conducts under 2% as well as the best, since the fit's errors of a few meV can exceed the bands' own dispersion along it.", "The values without an axis are for grains of all orientations side by side. It can conduct under 5% as well along c as it does at best, so the coefficient there is of little use.", "The remaining notes are on the crystal's structure and ground state.", "The crystal's structure is within 0.1 Å of space group Pbcm.", "The crystal lies 19 meV per atom above another structure of this formula, a measured one (COD 1528966) in space group P2_1/c."]}, "run_times": {"this_property": ["r²SCAN+SOC single point with band energies, 7 runs (48 atoms, 18 k-points): from 29 s (bands at 5 k-points) to 3.4 min (bands at 33 k-points) on 16 vCPUs, summing to 14 min.", "Gaussian-process model of a hybrid's correction to the bands, 4 runs: 1 to 3 s each on 4 vCPUs, summing to 8 s.", "HSE06+SOC single point with band energies, 7 runs (48 atoms, 8 k-points, bands at 6 k-points, light settings): 11 to 28 min each on 8 vCPUs (Intel Xeon), summing to 2.5 h.", "r²SCAN+SOC single point with band energies, 3 runs (48 atoms, 18 k-points, bands at 35 k-points): 2.3 to 5.2 min each on 16 vCPUs (Intel Xeon), summing to 12 min.", "BoltzTraP2, band interpolation and Boltzmann transport, 3 runs (48 atoms, 32 bands): from 11 s to 14 s (both of those: 232 irreducible k-points) on 4 vCPUs (AMD EPYC), summing to 37 s.", "BoltzTraP2, band interpolation and search for valleys (48 atoms, 32 bands, 133 irreducible k-points): 1 s on 4 vCPUs (AMD EPYC).", "Together these used 27 vCPU-hours."]}}